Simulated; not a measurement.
{"material": "Os(0001) on TiO₂-ended SrTiO₃(001) (cubic perovskite structure)", "family": "metal films on oxides and halides", "design": {"metal": "Os(0001)", "substrate": "SrTiO3(001):TiO2"}, "interface": "Os(0001) on TiO₂-ended SrTiO₃(001) (cubic perovskite structure)", "metal_structure": "hcp", "model": "A clean film on a clean face, at 0 K. It is strained to a common cell with at least six of its atoms to a layer, and never to a smaller one or a multiple of that, even where the two lattices match, so it usually meets the face at many different sites. The work of adhesion is the work to part them, or twice the metal's surface energy if that is less. The contact angle follows from it by the Young–Dupré equation.", "method": "r²SCAN+rVV10 with PAW at 450 eV, in the DFT code. The learned potential PET-MAD searched for the face's reconstruction and the film's placing, and DFT relaxed the lowest that it found, with the ceramic's lower half held and the film's outer layers rigid. There is no dipole correction. Each material's crystal and surface energy, and an insulator's band edges, were calculated once beforehand, and aren't among this design's timed runs.", "check_against_measurements": {"summary": "The work of adhesion was compared with published wetting, mostly read at second hand (Harding 1970, Ogino 1973, Li 1992, Gladkikh 2015, and others). Nearly all is of liquid drops, whose works were divided by 0.78, the median ratio of the liquids' measured tensions to the calculated surface energies. On 46 pairs, changes were 0.73 J/m² off, against 0.84 for predicting none, but changes of substrate alone were no better than predicting none, and Fe, Co and Ni on silica came out about 1 J/m² too low. So the least change is supported only for a change of metal. A single contact angle, fitted to all pairs, does better, at 0.60. Pairs that reacted in the laboratory were left out, though some are allowed here, such as Ti on MgO. The angle was not scored, and the height and the barrier are unchecked. Three pairs that were found later, on Y₂O₃ and BaTiO₃, were missed by 0.4 to 0.6 J/m², and leave those figures nearly as they are. Only 16 of the listed crystals were compared, so the rest are unchecked, as are films of Sb, Bi and compounds.", "properties": {"work of adhesion": {"bar": "missed, with an error in a change of 0.73 J/m² where at most 0.45 was allowed, and 73% of signs right where 80% were needed", "least_change_taken_as_resolved": "0.8 J/m²"}}, "failed": {"a work of adhesion's change between two substrates": "an error in a change of 0.68 J/m², against a bar of 0.45 and 0.60 for predicting no change"}}, "warnings": ["A barrier below about 1 eV may be no barrier at all, since r²SCAN's Fermi level stops near its own conduction edge, which lies up to 0.8 eV below HSE06's.", "There is no Hubbard U, and no spin unless the metal is a magnet, so electrons that pass to the oxide's cations are poorly described."], "work_of_adhesion_J_per_m2": 1.75, "work_to_part_J_per_m2": 1.75, "work_to_part_before_sides_relax_J_per_m2": 2.87, "work_to_part_by_PET_MAD_J_per_m2": 1.23, "given_back_as_sides_relax_J_per_m2": {"film": 0.19, "ceramic": 0.93}, "contact_angle_degrees": 121, "metal_surface_energy_J_per_m2": 3.64, "ceramic_surface_energy_mean_of_both_faces_J_per_m2": 1.43, "first_layer_above_highest_ceramic_atom_angstrom": 2.12, "first_layer_to_nearest_ceramic_atom": {"Os–Sr": {"least_angstrom": 4.4, "mean_angstrom": 4.61, "film_atoms": 12, "film_atoms_near_the_least": 9, "near_means_within_angstrom": 0.35}, "Os–O": {"least_angstrom": 2.11, "mean_angstrom": 2.48, "film_atoms": 12, "film_atoms_near_the_least": 8, "near_means_within_angstrom": 0.35}, "Os–Ti": {"least_angstrom": 2.57, "mean_angstrom": 2.85, "film_atoms": 12, "film_atoms_near_the_least": 7, "near_means_within_angstrom": 0.35}}, "in_the_top_angstrom_of_a_cell_of_the_bare_face": "2 O and 1 Ti", "area_angstrom2": 75.9, "film_principal_strains": [0.0093, -0.0288], "angle_as_laid_between_film_shortest_in_plane_bond_and_face_shortest_repeat_degrees": 14.0, "k_mesh": [5, 2, 1], "electron_barrier_with_HSE06_edges_eV": 0.42, "ceramic_HSE06_gap_on_its_mesh_eV": 3.36, "barrier_range_over_the_middle_atoms_eV": 0.36, "barrier_definition": "The bulk's HSE06 conduction edge, lined up on the electrostatic potential at the slab's middle atoms, less the slab's r²SCAN+rVV10 Fermi level. The range is the span of those atoms' line-ups. That span is between single sites of a thin, relaxed slab, and isn't the mean's error. In 173 test designs the innermost atoms alone moved the mean by at most about 0.25 eV.", "bulk_HSE06_and_r2SCAN_edges_seconds_on_16_CPUs": 19, "structure_relaxed_by_PET_MAD": {"cell_angstrom": [[3.897, 3.897, 0.0], [-11.691, 7.794, 0.0], [0.0, 0.0, 29.606]], "elements": ["Sr", "Sr", "Sr", "Sr", "Sr", "O", "O", "O", "O", "O", "Ti", "Ti", "Ti", "Ti", "Ti", "O", "O", "O", "O", "O", "O", "O", "O", "O", "O", "Sr", "Sr", "Sr", "Sr", "Sr", "O", "O", "O", "O", "O", "Ti", "Ti", "Ti", "Ti", "Ti", "O", "O", "O", "O", "O", "O", "O", "O", "O", "O", "Sr", "Sr", "Sr", "Sr", "Sr", "O", "O", "O", "O", "O", "Ti", "Ti", "Ti", "Ti", "Ti", "O", "O", "O", "O", "O", "O", "O", "O", "O", "O", "Os", "Os", "Os", "Os", "Os", "Os", "Os", "Os", "Os", "Os", "Os", "Os", "Os", "Os", "Os", "Os", "Os", "Os", "Os", "Os", "Os", "Os", "Os", "Os", "Os", "Os", "Os", "Os", "Os", "Os", "Os", "Os", "Os", "Os", "Os", "Os", "Os", "Os", "Os", "Os", "Os", "Os", "Os", "Os", "Os", "Os", "Os", "Os"], "positions_angstrom": [[-7.793, 7.795, 5.688], [-3.896, 3.898, 5.688], [-3.896, 7.795, 5.688], [-11.69, 7.795, 5.688], [0.001, 3.898, 5.688], [-5.846, 9.743, 5.5], [-1.949, 5.846, 5.5], [-5.846, 5.846, 5.5], [1.948, 1.948, 5.5], [-1.949, 1.948, 5.5], [-5.844, 9.743, 7.4], [-1.947, 5.846, 7.4], [-5.844, 5.846, 7.4], [-9.741, 9.743, 7.4], [-1.947, 1.949, 7.4], [-7.794, 9.743, 7.446], [-3.897, 5.846, 7.446], [-7.794, 5.846, 7.446], [0.0, 1.949, 7.446], [0.0, 5.846, 7.446], [-5.844, 7.794, 7.447], [-1.947, 3.897, 7.447], [-5.844, 3.897, 7.447], [-9.741, 7.794, 7.447], [1.95, 3.897, 7.447], [-7.794, 7.794, 9.417], [-3.897, 3.897, 9.417], [-3.897, 7.794, 9.417], [0.0, 0.0, 9.417], [0.0, 3.897, 9.417], [-5.846, 9.743, 9.417], [-1.949, 5.846, 9.417], [-5.846, 5.846, 9.417], [1.948, 1.948, 9.417], [-1.949, 1.948, 9.417], [-5.86, 9.704, 11.343], [-1.947, 5.845, 11.306], [-5.858, 5.851, 11.31], [1.934, 1.94, 11.35], [-1.994, 1.94, 11.344], [-7.777, 9.733, 11.342], [-3.88, 5.859, 11.395], [-7.778, 5.848, 11.376], [0.003, 1.941, 11.452], [-0.011, 5.868, 11.303], [-5.824, 7.781, 11.31], [-1.938, 3.912, 11.379], [-5.829, 3.91, 11.394], [-9.742, 7.796, 11.453], [1.936, 3.912, 11.34], [-7.848, 7.762, 13.323], [-3.876, 3.926, 13.248], [-3.886, 7.796, 13.259], [-7.847, 11.638, 13.191], [-0.034, 3.841, 13.31], [-5.792, 9.55, 13.347], [-1.886, 5.867, 13.37], [-5.827, 5.9, 13.37], [2.108, 2.117, 13.354], [-2.155, 1.997, 13.346], [-5.896, 9.649, 15.301], [-1.903, 5.935, 15.255], [-5.77, 5.839, 15.263], [-10.014, 9.481, 15.214], [-2.053, 1.898, 15.308], [-7.71, 9.292, 15.457], [-3.856, 5.559, 15.383], [-7.57, 6.286, 15.516], [-0.108, 1.801, 14.888], [0.051, 6.483, 15.427], [-5.231, 7.865, 15.443], [-1.562, 4.122, 15.511], [-6.178, 3.943, 15.378], [-9.9, 7.7, 14.899], [1.47, 3.993, 15.464], [-6.227, 13.277, 17.782], [-3.664, 12.726, 17.608], [-8.148, 11.367, 17.735], [-5.597, 10.731, 17.71], [-3.106, 10.078, 17.583], [-0.274, 9.403, 17.529], [2.234, 8.587, 17.581], [-1.099, 11.937, 17.539], [-2.332, 7.528, 17.537], [0.226, 6.73, 17.538], [-8.745, 13.912, 17.704], [-6.79, 15.837, 17.604], [-7.732, 12.829, 19.845], [-5.086, 12.203, 19.834], [-5.769, 14.817, 19.804], [-7.069, 10.236, 19.778], [-4.488, 9.56, 19.748], [-1.861, 8.969, 19.687], [0.71, 8.277, 19.693], [-2.532, 11.54, 19.692], [0.078, 10.896, 19.674], [-1.25, 6.342, 19.672], [-10.337, 13.501, 19.716], [-8.346, 15.467, 19.779], [-6.21, 13.282, 21.951], [-3.612, 12.632, 21.951], [-8.159, 11.333, 21.951], [-5.561, 10.684, 21.951], [-2.963, 10.034, 21.951], [-0.365, 9.384, 21.951], [2.234, 8.735, 21.951], [-1.014, 11.982, 21.951], [-2.313, 7.436, 21.951], [0.285, 6.786, 21.951], [-8.808, 13.931, 21.951], [-6.86, 15.88, 21.951], [-7.726, 12.848, 24.106], [-5.128, 12.199, 24.106], [-5.777, 14.797, 24.106], [-7.076, 10.25, 24.106], [-4.478, 9.601, 24.106], [-1.88, 8.951, 24.106], [0.718, 8.302, 24.106], [-2.53, 11.55, 24.106], [0.068, 10.9, 24.106], [-1.231, 6.353, 24.106], [-10.324, 13.498, 24.106], [-8.375, 15.446, 24.106]]}, "structure_relaxed_by_DFT": {"cell_angstrom": [[3.897, 3.897, 0.0], [-11.691, 7.794, 0.0], [0.0, 0.0, 29.606]], "elements": ["Sr", "Sr", "Sr", "Sr", "Sr", "O", "O", "O", "O", "O", "Ti", "Ti", "Ti", "Ti", "Ti", "O", "O", "O", "O", "O", "O", "O", "O", "O", "O", "Sr", "Sr", "Sr", "Sr", "Sr", "O", "O", "O", "O", "O", "Ti", "Ti", "Ti", "Ti", "Ti", "O", "O", "O", "O", "O", "O", "O", "O", "O", "O", "Sr", "Sr", "Sr", "Sr", "Sr", "O", "O", "O", "O", "O", "Ti", "Ti", "Ti", "Ti", "Ti", "O", "O", "O", "O", "O", "O", "O", "O", "O", "O", "Os", "Os", "Os", "Os", "Os", "Os", "Os", "Os", "Os", "Os", "Os", "Os", "Os", "Os", "Os", "Os", "Os", "Os", "Os", "Os", "Os", "Os", "Os", "Os", "Os", "Os", "Os", "Os", "Os", "Os", "Os", "Os", "Os", "Os", "Os", "Os", "Os", "Os", "Os", "Os", "Os", "Os", "Os", "Os", "Os", "Os", "Os", "Os"], "positions_angstrom": [[-7.793, 7.795, 5.688], [-3.896, 3.898, 5.688], [-3.896, 7.795, 5.688], [-11.69, 7.795, 5.688], [0.001, 3.898, 5.688], [-5.846, 9.743, 5.5], [-1.949, 5.846, 5.5], [-5.846, 5.846, 5.5], [1.948, 1.948, 5.5], [-1.949, 1.948, 5.5], [-5.844, 9.743, 7.4], [-1.947, 5.846, 7.4], [-5.844, 5.846, 7.4], [-9.741, 9.743, 7.4], [-1.947, 1.949, 7.4], [-7.794, 9.743, 7.446], [-3.897, 5.846, 7.446], [-7.794, 5.846, 7.446], [0.0, 1.949, 7.446], [0.0, 5.846, 7.446], [-5.844, 7.794, 7.447], [-1.947, 3.897, 7.447], [-5.844, 3.897, 7.447], [-9.741, 7.794, 7.447], [1.95, 3.897, 7.447], [-7.794, 7.794, 9.417], [-3.897, 3.897, 9.417], [-3.897, 7.794, 9.417], [0.0, 0.0, 9.417], [0.0, 3.897, 9.417], [-5.846, 9.743, 9.417], [-1.949, 5.846, 9.417], [-5.846, 5.846, 9.417], [1.948, 1.948, 9.417], [-1.949, 1.948, 9.417], [-5.854, 9.706, 11.357], [-1.936, 5.849, 11.309], [-5.848, 5.855, 11.309], [1.942, 1.94, 11.356], [-1.984, 1.94, 11.354], [-7.773, 9.731, 11.319], [-3.88, 5.87, 11.393], [-7.773, 5.846, 11.372], [-0.001, 1.949, 11.439], [-0.019, 5.869, 11.293], [-5.828, 7.774, 11.299], [-1.947, 3.921, 11.376], [-5.823, 3.916, 11.386], [-9.742, 7.795, 11.44], [1.933, 3.919, 11.316], [-7.826, 7.766, 13.313], [-3.858, 3.938, 13.269], [-3.873, 7.815, 13.276], [-7.846, 11.646, 13.157], [-0.025, 3.864, 13.302], [-5.786, 9.531, 13.315], [-1.887, 5.896, 13.37], [-5.811, 5.894, 13.373], [2.128, 2.139, 13.305], [-2.167, 2.004, 13.313], [-5.912, 9.695, 15.3], [-1.883, 5.936, 15.254], [-5.772, 5.867, 15.255], [-10.004, 9.484, 15.17], [-2.0, 1.898, 15.297], [-7.727, 9.296, 15.433], [-3.868, 5.549, 15.408], [-7.576, 6.265, 15.486], [-0.094, 1.806, 14.779], [0.066, 6.462, 15.437], [-5.253, 7.876, 15.444], [-1.583, 4.116, 15.457], [-6.185, 3.933, 15.403], [-9.896, 7.709, 14.778], [1.475, 3.987, 15.436], [-6.263, 13.226, 17.73], [-3.69, 12.693, 17.587], [-8.169, 11.332, 17.709], [-5.635, 10.685, 17.691], [-3.126, 10.048, 17.583], [-0.297, 9.374, 17.524], [2.222, 8.555, 17.573], [-1.119, 11.93, 17.535], [-2.348, 7.499, 17.532], [0.224, 6.694, 17.538], [-8.793, 13.872, 17.697], [-6.808, 15.792, 17.577], [-7.752, 12.811, 19.794], [-5.133, 12.155, 19.794], [-5.804, 14.762, 19.764], [-7.082, 10.204, 19.742], [-4.504, 9.534, 19.73], [-1.887, 8.923, 19.67], [0.686, 8.247, 19.666], [-2.552, 11.51, 19.675], [0.057, 10.863, 19.651], [-1.259, 6.314, 19.665], [-10.362, 13.466, 19.712], [-8.379, 15.417, 19.752], [-6.236, 13.25, 21.881], [-3.638, 12.6, 21.881], [-8.185, 11.301, 21.881], [-5.587, 10.652, 21.881], [-2.988, 10.002, 21.881], [-0.39, 9.353, 21.881], [2.208, 8.703, 21.881], [-1.04, 11.951, 21.881], [-2.339, 7.404, 21.881], [0.259, 6.755, 21.881], [-8.834, 13.899, 21.881], [-6.886, 15.848, 21.881], [-7.752, 12.817, 24.037], [-5.154, 12.167, 24.037], [-5.803, 14.765, 24.037], [-7.102, 10.219, 24.037], [-4.504, 9.569, 24.037], [-1.906, 8.92, 24.037], [0.692, 8.27, 24.037], [-2.556, 11.518, 24.037], [0.042, 10.868, 24.037], [-1.256, 6.322, 24.037], [-10.35, 13.466, 24.037], [-8.401, 15.415, 24.037]]}, "notes_on_the_results": {"warnings": ["The ceramic's top, from which the height is taken, is at its highest O, and 0.24 Å above the bare face's. Of the atoms in its outer 1 Å, 8 of 10 O have risen by 0.16 to 0.24 Å, 4 of 5 Ti have risen by 0.10 to 0.15 Å and 2 of 10 O have sunk by 0.46 to 0.47 Å. The rest have kept their heights within 0.1 Å."]}, "run_times": ["search of a film's placings with PET-MAD (123 atoms): 181 s on 16 vCPUs (AMD EPYC).", "r²SCAN+rVV10 relaxation of a slab, 5 runs (48 to 123 atoms): 102 to 867 s each on 16 vCPUs (AMD EPYC, Intel Xeon).", "r²SCAN+rVV10 levels of a slab (123 atoms): 84 s on 16 vCPUs (AMD EPYC)."]}